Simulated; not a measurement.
{"material": "amorphous Si₅₅Ca₂₀Zr₁₇B₈ oxide", "nominal_atomic_percent": {"B": 2.9, "Ca": 7.25, "O": 63.77, "Si": 19.93, "Zr": 6.16}, "how_its_cells_were_made": "The learned potential PET-MAD-S 1.6 cooled 6 melts of about 100 atoms (starting temperature 3800 to 4400 K) at 100 to 120 K/ps, with its pressure corrected to DFT's, to 45% of their starting temperature, and then to 300 K in a few ps. VASP, in r²SCAN+rVV10 without spin, then relaxed each glass's atoms and volume at 0 K. Springs kept the hot anions from pairing. So fast a quench leaves more disorder than a real glass has, and the composition may really crystallise or unmix.", "cell": "Number 1 of 6. One cell's values scatter about the glass's.", "atoms_in_the_cell": {"B": 2, "Ca": 7, "O": 62, "Si": 20, "Zr": 6}, "structure": {"method": "A learned potential's quench, last relaxed in r²SCAN+rVV10 by our DFT code.", "cubic_cell_side_angstrom": 11.161, "positions_angstrom": {"B": [[2.14, 6.97, 10.54], [5.21, 3.0, 10.06]], "Ca": [[9.54, 2.63, 5.64], [7.14, 9.31, 9.38], [4.71, 6.92, 5.04], [2.62, 9.46, 7.72], [8.82, 9.85, 1.18], [3.13, 1.2, 9.67], [5.39, 9.18, 2.53]], "O": [[0.33, 2.09, 4.64], [8.68, 4.8, 8.89], [9.83, 10.23, 3.38], [8.61, 0.03, 8.06], [4.68, 2.59, 1.99], [1.84, 10.27, 2.75], [0.19, 4.5, 8.17], [3.89, 10.12, 9.47], [11.04, 5.53, 1.31], [4.81, 0.34, 2.97], [2.7, 5.07, 7.71], [6.57, 7.82, 4.23], [9.29, 7.8, 4.17], [2.01, 0.52, 7.9], [1.38, 4.23, 3.67], [3.8, 5.4, 3.41], [0.7, 8.75, 4.45], [3.44, 9.4, 0.84], [5.37, 4.9, 5.89], [5.3, 4.04, 10.88], [2.75, 2.58, 6.18], [1.66, 5.79, 10.02], [1.91, 3.29, 9.8], [5.63, 8.55, 10.81], [3.57, 7.53, 6.93], [6.36, 3.47, 3.77], [2.34, 10.44, 5.41], [7.35, 1.9, 1.27], [8.4, 1.41, 4.07], [0.8, 9.41, 9.07], [1.54, 6.73, 2.92], [7.92, 5.89, 2.75], [3.54, 8.6, 3.92], [7.88, 6.06, 11.13], [10.28, 6.5, 9.96], [2.96, 0.77, 1.03], [3.21, 7.62, 10.02], [2.58, 1.83, 3.45], [8.31, 7.48, 8.84], [1.44, 7.53, 0.42], [9.83, 9.04, 7.13], [9.84, 9.36, 10.36], [10.42, 3.52, 10.44], [10.74, 8.18, 2.06], [8.32, 10.42, 5.56], [5.84, 2.48, 6.11], [8.18, 1.82, 9.94], [2.66, 4.56, 1.04], [4.54, 2.98, 8.85], [0.55, 2.51, 1.91], [1.01, 7.18, 7.52], [10.62, 0.61, 9.71], [7.63, 8.05, 1.87], [9.73, 2.51, 8.06], [8.02, 4.14, 5.75], [10.6, 0.39, 6.39], [5.61, 1.69, 10.42], [0.95, 10.53, 0.27], [7.29, 10.82, 11.05], [2.2, 6.03, 5.35], [5.65, 6.28, 1.45], [7.28, 10.62, 3.02]], "Si": [[2.2, 9.43, 4.13], [11.14, 10.29, 10.14], [2.25, 5.57, 3.79], [10.5, 8.72, 3.6], [7.88, 7.36, 3.48], [9.3, 1.21, 8.97], [9.43, 10.52, 6.76], [0.57, 6.92, 1.64], [2.34, 6.52, 6.89], [7.09, 1.24, 10.98], [1.66, 4.6, 8.91], [8.7, 6.2, 9.74], [2.25, 10.44, 1.21], [3.7, 1.37, 2.38], [8.48, 10.95, 4.05], [1.17, 2.66, 3.4], [4.12, 8.93, 10.53], [6.54, 3.82, 5.36], [7.23, 6.47, 1.36], [10.03, 3.89, 8.94]], "Zr": [[4.5, 4.6, 1.56], [10.58, 7.94, 8.61], [6.53, 1.65, 3.0], [4.29, 3.45, 6.91], [1.51, 0.98, 6.11], [0.78, 3.92, 0.52]]}}, "density": {"method": "The volume that VASP's r²SCAN+rVV10 gave after the learned potential's quench.", "known_error": "It was 4% from the measured density (root mean square) in 45 oxide glasses and dense films.", "g_per_cm3": 2.87}, "thermal_conductivity": {"method": "Calculated by the harmonic theory of Allen and Feldman, in r²SCAN+rVV10 without spin, by our plane-wave PAW DFT code. That relaxed the cell's atoms again at its volume, to 0.003 eV/Å, and found its force constants by perturbation theory, at 500 eV and Γ. They were interpolated to 4×4×4 wavevectors, with the long-ranged forces of the Born charges. A mode's diffusivity sums its couplings to the others by the heat flux, and we gave that sum's delta function a Gaussian's standard deviation of 1.4 meV, which is four spacings of the lower half of the modes. The modes have Bose–Einstein statistics, and the structure is frozen at every temperature. Anharmonicity, the long free paths of sound waves, any electrons' heat and a film's interfaces are left out.", "known_error": "It usually reads low, and it failed its check on films. For about 55 bulk oxide glasses at room temperature, it gave a median 0.8 of the measured value, and 0.65 to 1.1 for eight in ten. About a quarter of those were measured as diffusivities, which we multiplied by our own heat capacities. For 19 oxide and nitride films the median was 0.8 too, but that range was 0.5 to 1.6, and it predicted the changes between one laboratory's films no better than assuming none. In–Zn and In–Ga–Zn oxides read 0.45 to 0.75, and no oxide of Hf or Zr could be checked. Other temperatures are nearly unchecked, and the cold values can be much lower still, as Si₃N₄'s was at 100 K.", "cautions": ["Some of these results are doubtful; see the notes after them."], "at_300_k_w_per_m_k": 0.667, "along_x_y_and_z_at_300_k_w_per_m_k": [0.667, 0.67, 0.666], "by_temperature_w_per_m_k": {"100 K": 0.363, "150 K": 0.484, "200 K": 0.566, "250 K": 0.624, "300 K": 0.667, "400 K": 0.727, "500 K": 0.765, "600 K": 0.789}, "notes_on_the_results": {"cautions": ["In this cell, some interpolated modes away from Γ are imaginary, and are left out."]}}, "dielectric_response": {"method": "Perturbation theory in r²SCAN+rVV10 by our DFT code, on a shifted 2×2×2 mesh, with the ions' part from the harmonic modes at Γ. One soft mode can dominate that part in a cell.", "known_error": "These weren't themselves checked against measurements. In 356 oxide cells both constants were a median 2% above those of a method in VASP, whose static constant erred by about 25% against measured oxides. That one was 1.6 to 1.8 times too high for five of nine films with much La or Zr, and only 0.4 to 0.6 of the four highest measured constants, those of Nb₂O₅, SrTa₂O₆, LaLuO₃ and a bismuth borate.", "electronic_dielectric_constant": 2.64, "static_dielectric_constant": 7.35, "mean_born_charges_e": {"B": 2.3, "Ca": 2.39, "O": -1.8, "Si": 3.19, "Zr": 4.36}}, "run_times": ["r²SCAN+rVV10 relaxation, perturbation theory with a field and Allen–Feldman sums in our DFT code (97 atoms): 683 s on 16 vCPUs (Intel Xeon)."]}